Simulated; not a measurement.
{"formula": "Bi2AsS2", "space_group": "C2/m", "property": "point defect", "of": {"defect": "O on S's site", "site": ["S", "4i", 0.3317, 0, 0.4211]}, "method": {"name": "r²SCAN+rVV10 supercell at one k-point, searched from several starting structures in PBEsol, corrected for its size, and set against HSE06's band edges", "program": "VASP 6.6.1, with our DFT code for the band edges and the permittivity, and pydefect 0.10.1 for the correction", "known_error": "This sort of defect wasn't checked systematically, but donors' levels deeper than 0.1 eV were 0.4 eV from measured ones on average, and anion vacancies' 0.6 eV; formation energies were 0.5 eV off for Schottky and Frenkel pairs, nearly all in halides, and a like calculation of neutral oxygen vacancies was 0.8 eV off."}, "notes": ["Charges from +2 to −2 were calculated, in a supercell of 50 atoms whose images lie 10.8 Å apart. There, at one mean-value k-point, away from Γ, VASP relaxed 18 defect structures with PBEsol, and then, with r²SCAN+rVV10, the best at each charge that the defect held. A relaxation stops, often at its first step in the second functional, once it is predicted to gain under 4 meV more in the first or 8 meV in the second, and that gain is counted. One that runs out of steps may have up to 50 meV left. The size correction (after Kumagai and Oba) uses a static permittivity of 17 to 65 by axis, from our DFT code's perturbation theory with r²SCAN. That functional gives this crystal a direct gap of only 0.53 eV, so the permittivity is a rough one, from a coarse k-mesh that avoids the points of high symmetry. Of two sites it is on the one that is lowest at a charge of 0, by 0.02 eV in PBEsol. Its other charges were started only there, and on another site its levels may differ.", "O₂ is taken as no richer than at 1000 K and 1 bar, and all else is at 0 K.", "The remaining notes are on the crystal's structure and ground state.", "Without spin–orbit coupling, the gap in r²SCAN+rVV10 of a compound of Pb, Bi or Po can be far wider than the real one, as it is in PbTe and Bi₂Te₃.", "With spin–orbit coupling a gap in r²SCAN+rVV10 is usually too narrow, so it needn't be nearer the real one than the gap without."], "caution": "Some of these results are doubtful; see the notes after them.", "values": {"host_band_gap_eV": 0.68, "stable_charges": [0], "transition_levels": [], "formation_energy_with_fermi_level_at_valence_band_top_eV": {"0": 0.62, "-1": 1.6, "-2": 2.54}, "formation_energy_with_fermi_level_in_mid_gap_eV": 0.62, "growth_for_these_energies": {"favours_the_defect": "most", "chemical_potentials_from_elements_at_0_K_eV": {"O": -2.37, "S": -0.69}, "in_equilibrium_with": ["the phases into which the crystal would decompose, in its place", "solid Bi₂S₃ from the Materials Project", "solid Bi₂OS₂ from the Materials Project"]}}, "structure": {"cell": {"a": 10.841, "b": 4.057, "c": 12.699, "beta": 112.94}, "sites": [["Bi", "4i", 0.087, 0, 0.3975], ["Bi", "4i", 0.2736, 0, 0.8331], ["As", "4i", 0.1152, 0, 0.0088], ["S", "4i", 0.3317, 0, 0.4211], ["S", "4i", 0.4737, 0, 0.7634]], "relaxed_in": "r²SCAN+rVV10", "starting_structure": "a calculated one, made by putting other elements into a structure from the Materials Project or the Crystallography Open Database and relaxing it with the learned potential PET-OMat"}, "ground_state": {"method": "r²SCAN+rVV10", "program": "our DFT code", "energy_above_hull_meV_per_atom": 15, "magnetic_order": "none"}, "notes_on_the_results": {"notes": ["Aligned by the mean electrostatic potential, HSE06's valence-band top lies 0.13 eV below r²SCAN+rVV10's, and its conduction-band bottom 0.12 eV above r²SCAN+rVV10's, whose gap is 0.42 eV with the supercell's settings. Spin–orbit coupling is left out, and may narrow that gap by up to about 1 eV. Unless it is said below, a deep level stays put while those edges move, so its depth changes by that edge's shift.", "The defect is neutral at every Fermi level, with no level in the gap. No negative state was found to be stable in the gap (though the crossing (0/−1) lies only 0.30 eV inside the conduction band).", "At a charge of 0, it has 3 Bi at 2.14 to 2.40 Å, where S had 3 Bi at 2.55 to 2.94 Å, and lies 0.8 Å off the site.", "These energies put the crystal 15 meV per atom above its competing phases of other formulas, which is within the functional's error, so it is taken as level with them, which narrows the chemical potentials' range or fixes them.", "With the Fermi level at the valence-band top, the formation energy is 2.88 eV at a charge of +2 and 2.91 eV at +1. By these runs those charges are never stable, and in a larger cell the defect may not keep them.", "At a charge of −1 and −2, where it isn't stable, the last carriers may be the band's own, which only so small a cell holds near the defect. An electron that might trap itself beside it wasn't sought. Only the nearest neighbours are listed, so longer bonds may be left out."]}, "run_times": {"this_property": ["Our DFT code, r²SCAN single point, 2 runs (10 atoms): 8 s (36 k-points) and 12 s (180 k-points) on 4 vCPUs (Intel Xeon).", "Our DFT code, r²SCAN single point with band energies, 3 runs (10 atoms): from 14 s (100 k-points, bands at 4 k-points) to 22 s (108 k-points, bands at 39 k-points) on 4 vCPUs, summing to 58 s.", "Our DFT code, HSE06 single point with band energies (10 atoms, 100 k-points, bands at 5 k-points): 4.3 min on 16 vCPUs (AMD EPYC).", "Our DFT code, r²SCAN DFPT permittivity and Born charges with their ground state (10 atoms, 40 k-points): 2.0 min on 16 vCPUs (AMD EPYC).", "Our DFT code, r²SCAN DFPT Γ-point phonons with their ground state (10 atoms, 40 k-points): 7.0 min on 16 vCPUs (AMD EPYC).", "pydefect, finite-size charge corrections, 18 runs: 2 to 3 s each on 4 vCPUs (AMD EPYC), summing to 37 s.", "Its runs, timed or not, include those on the perfect crystal, and any on an element, but not those behind its hull of competing phases."]}}